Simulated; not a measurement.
{"formula": "Tl2YAcSe4", "space_group": "P2/m", "property": "electric field gradients and quadrupole couplings", "method": {"name": "r²SCAN+rVV10", "program": "dft", "known_error": "In our tests on 74 crystals, 83 quadrupole couplings of various elements lay typically 10% from the measured ones, and within 25% four times in five, though small ones can be far off."}, "notes": ["The gradients are for atoms at rest. Vzz is the tensor's principal value of largest size. A site's number counts its element's sites in the structure's order.", "Spin–orbit coupling is left out, which can move the gradients at and beside Tl. In our tests it moved some heavy elements' by next to nothing, and Bi's in Bi₂Se₃ by over half.", "We haven't compared a gradient at Tl1, Tl2 and Ac with measurement, so the known error doesn't cover it.", "The remaining notes are on the crystal's structure and ground state.", "The gap in r²SCAN+rVV10 is typically 20 to 30% too narrow, by our tests."], "caution": "Some of these results are doubtful; see the notes after them.", "values": {"sites": {"Tl1": {"Vzz_1e21_V_per_m2": -5.49, "asymmetry": 0.13}, "Tl2": {"Vzz_1e21_V_per_m2": -4.24, "asymmetry": 0.13}, "Y": {"Vzz_1e21_V_per_m2": 1.91, "asymmetry": 0.35}, "Ac": {"Vzz_1e21_V_per_m2": 10.7, "asymmetry": 0.88, "Vzz_axis": "at 64° to its shortest bond (to Se)"}, "Se1": {"Vzz_1e21_V_per_m2": -4.28, "asymmetry": 0.0}, "Se2": {"Vzz_1e21_V_per_m2": 4.29, "asymmetry": 0.87}}}, "structure": {"cell": {"a": 7.536, "b": 4.337, "c": 8.039, "beta": 108.04}, "sites": [["Tl", "1a", 0, 0, 0], ["Tl", "1e", 0.5, 0.5, 0], ["Y", "1f", 0, 0.5, 0.5], ["Ac", "1g", 0.5, 0, 0.5], ["Se", "2m", 0.2198, 0, 0.7094], ["Se", "2n", 0.2421, 0.5, 0.2828]], "relaxed_in": "r²SCAN+rVV10", "starting_structure": "a calculated one from the Alexandria database"}, "ground_state": {"method": "r²SCAN+rVV10", "program": "dft", "energy_above_hull_meV_per_atom": 37, "magnetic_order": "none"}, "notes_on_the_results": {"notes": ["Where the asymmetry is near 1, Vzz's sign and axis say little."]}, "run_times": {"this_property": ["r²SCAN+rVV10 single point with electric field gradients (8 atoms, 144 k-points): 46 s on 4 vCPUs (Intel Xeon)."]}}